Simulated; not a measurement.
{"formula": "Sr3Au6Sn5", "space_group": "Pmmn", "property": "Bader charges", "method": {"name": "r²SCAN, with Bader's analysis of the density", "program": "our DFT code", "known_error": "In our tests on over 100 crystals, our DFT code's and VASP's mean charges of an element differed by 0.01 e in the median, and by about 0.3 e at most, in perchlorates, where our DFT code's match a calculation with all the electrons."}, "notes": ["Sites are numbered by element in the order of the structure's list, and are given only where an element's atoms differ by 0.05 e or more.", "A Bader charge is not an oxidation state: in a salt it's usually smaller, and in an alloy it also counts how the atoms share the space.", "Our own script averages the atoms' charges, and gives any maximum of the density on a bond between two like atoms of a non-metal or metalloid to those atoms.", "Electrons between the atoms, as in an electride, count as an atom's unless the density has a maximum there.", "The values leave out spin–orbit coupling."], "values": {"mean_charges_e": {"Sr": 1.42, "Au": -0.86, "Sn": 0.18}, "charges_of_unlike_sites_e": {"Au1": -0.71, "Au2": -0.7, "Au3": -0.92, "Au4": -0.96, "Sn1": 0.06, "Sn2": 0.15, "Sn3": 0.28}, "mean_basin_volumes_Å3": {"Sr": 19.1, "Au": 26.6, "Sn": 24.7}}, "structure": {"origin_choice": 2, "cell": {"a": 4.66, "b": 13.865, "c": 10.531}, "sites": [["Sr", "2a", 0.25, 0.25, 0.2413], ["Sr", "4e", 0.25, 0.5657, 0.2494], ["Au", "2b", 0.25, 0.75, 0.0378], ["Au", "2b", 0.25, 0.75, 0.4873], ["Au", "4e", 0.25, 0.1084, 0.983], ["Au", "4e", 0.25, 0.5742, 0.6225], ["Sn", "2a", 0.25, 0.25, 0.7902], ["Sn", "4e", 0.25, 0.1212, 0.5243], ["Sn", "4e", 0.25, 0.5796, 0.8852]], "relaxed_in": "r²SCAN", "starting_structure": "a calculated one from the Alexandria database"}, "ground_state": {"method": "r²SCAN", "program": "our DFT code", "energy_above_hull_meV_per_atom": 22, "magnetic_order": "none"}, "run_times": {"this_property": ["Our DFT code, r²SCAN single point with Bader charges (28 atoms, 144 k-points): 59 s on 16 vCPUs (Intel Xeon)."]}}